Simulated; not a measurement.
{"formula": "Ba2YScS5", "space_group": "Cmc2_1", "property": "lattice thermal conductivity", "of": {"temperature_K": 300}, "method": {"name": "the phonons' Boltzmann equation with three-phonon, four-phonon and isotope scattering, and wave-like tunnelling between branches, on forces from r²SCAN+rVV10", "program": "The DFT code, phono3py 4.13 and FourPhonon 1.3, with our own scripts for the force constants", "known_error": "In our test of r²SCAN near 300 K on 44 crystals that are bonded in three dimensions, it lay typically 13% above single crystals' measured values and 50% above polycrystals', and one in ten was off by a factor of 2."}, "notes": ["The crystal is taken as perfectly ordered, and any mixing of its elements on one kind of site, as in a solid solution, would usually lower the conductivity, and greatly if their masses differ widely.", "The conductivity is a mean over directions, for the perfect lattice as it is at 0 K, whether or not that survives to this temperature.", "The force constants were fitted to the forces in 78 randomly displaced supercells, with Born charges found by perturbation theory with r²SCAN.", "The strongest bonds set the cubic forces' share, which says little of a loosely held atom.", "The carriers' medians are weighted by the heat that each mode carries, and that of the free path needn't be the product of the other two. These medians follow whichever modes still carry the heat, so more scattering can raise them.", "The carriers' speed along a direction is only its part that way, and the figures that name no direction are of the mean.", "Branches are counted from the lowest at each wavevector.", "The phonons' mesh has 390 wavevectors, and a listed mode's share of the heat is that of all its equivalent wavevectors together. The modes nearest Γ also stand for the longer waves that the mesh misses, so their shares, and those of the lowest frequencies, depend on the mesh.", "Tunnelling between branches is in the conductivity, and is left out of the shares of the heat and of the medians.", "An element's sites are numbered in the order in which the structure lists them.", "Wavevectors q are in the reciprocal axes of the conventional cell.", "The remaining notes are on the crystal's structure and ground state.", "The gap in r²SCAN+rVV10 is typically 20 to 30% too narrow, by our tests."], "structure": {"cell": {"a": 4.187, "b": 17.012, "c": 13.14}, "sites": [["Ba", "4a", 0, 0.1066, 0], ["Ba", "4a", 0, 0.1425, 0.3844], ["Y", "4a", 0, 0.2121, 0.673], ["Sc", "4a", 0, 0.4736, 0.2348], ["S", "4a", 0, 0.0517, 0.64], ["S", "4a", 0, 0.2832, 0.0375], ["S", "4a", 0, 0.3234, 0.3059], ["S", "4a", 0, 0.3726, 0.6905], ["S", "4a", 0, 0.4899, 0.9119]], "relaxed_in": "r²SCAN+rVV10", "starting_structure": "a calculated one from the Alexandria database"}, "values": {"conductivity_W_per_m_K": 2.2, "conductivity_by_axis_W_per_m_K": {"a": 3.2, "b": 2.0, "c": 1.5}, "isotopically_pure_conductivity_W_per_m_K": 2.2, "conductivity_in_100_nm_grains_W_per_m_K": 1.6, "conductivity_by_axis_within_one_100_nm_grain_W_per_m_K": {"a": 2.4, "b": 1.4, "c": 1.0}, "frequency_below_which_heat_is_carried_in_100_nm_grains_cm-1": {"50%": 55, "90%": 261}, "percent_of_heat_by_the_lowest_three_branches_in_100_nm_grains": 51, "lattice_thermal_diffusivity_mm2_per_s": 1.5, "isochoric_heat_capacity_MJ_per_m3_K": 1.48, "heat_carriers": {"median_free_path_nm": 30, "median_speed_km_per_s": 2.3, "median_lifetime_ps": 13, "percent_of_heat_capacity_that_carries_half_the_heat": 0.77}, "heat_carriers_along_the_best_direction": {"median_speed_km_per_s": 1.7, "median_lifetime_ps": 9.2, "percent_of_heat_capacity_that_carries_half_the_heat": 1.0}, "heat_carriers_along_the_worst_direction": {"median_speed_km_per_s": 1.8, "median_lifetime_ps": 15, "percent_of_heat_capacity_that_carries_half_the_heat": 0.29}, "frequency_below_which_heat_is_carried_cm-1": {"50%": 41, "90%": 162}, "percent_of_heat_by_frequency_cm-1": {"0 to 50": 60, "50 to 100": 24, "100 to 150": 5, "150 to 200": 2, "200 to 250": 1, "250 to 300": 1, "300 to 350": 4, "over 350": 2}, "percent_of_heat_by_branch": {"1": 20, "2": 23, "3": 22, "4": 4, "5": 5, "6": 1, "7 to 54": 25}, "modes_that_carry_the_most_heat": [{"branch": 3, "at": "q = (1/13, 0, 0)", "equivalent_wavevectors": 2, "frequency_cm-1": 29, "speed_km_per_s": 4.6, "lifetime_ps": 50, "percent_of_heat": 4.5}, {"branch": 2, "at": "q = (1/13, 0, 0)", "equivalent_wavevectors": 2, "frequency_cm-1": 17, "speed_km_per_s": 2.9, "lifetime_ps": 88, "percent_of_heat": 3.0}, {"branch": 3, "at": "q = (0, 0, 1/5)", "equivalent_wavevectors": 2, "frequency_cm-1": 20, "speed_km_per_s": 3.9, "lifetime_ps": 57, "percent_of_heat": 2.8}, {"branch": 2, "at": "q = (0, 1/3, 0)", "equivalent_wavevectors": 2, "frequency_cm-1": 19, "speed_km_per_s": 2.7, "lifetime_ps": 72, "percent_of_heat": 2.5}, {"branch": 2, "at": "q = (1/13, 0, 1/5)", "equivalent_wavevectors": 4, "frequency_cm-1": 22, "speed_km_per_s": 2.7, "lifetime_ps": 49, "percent_of_heat": 2.5}, {"branch": 3, "at": "q = (0, 1/3, 1/5)", "equivalent_wavevectors": 4, "frequency_cm-1": 41, "speed_km_per_s": 4.6, "lifetime_ps": 16, "percent_of_heat": 2.4}, {"branch": 1, "at": "q = (1/13, 1/3, 1/5)", "equivalent_wavevectors": 8, "frequency_cm-1": 25, "speed_km_per_s": 2.4, "lifetime_ps": 31, "percent_of_heat": 2.2}, {"branch": 2, "at": "q = (0, 0, 1/5)", "equivalent_wavevectors": 2, "frequency_cm-1": 14, "speed_km_per_s": 2.8, "lifetime_ps": 85, "percent_of_heat": 2.1}], "heat_capacity_weighted_anharmonic_linewidth_percent_of_frequency": 2.0, "cubic_forces_at_classical_thermal_displacements_percent_of_harmonic": 18, "four_phonon_percent_of_heat_carrying_phonons_scattering": 6, "tunnelling_percent_of_conductivity": 8}, "ground_state": {"method": "r²SCAN+rVV10", "program": "dft", "energy_above_hull_meV_per_atom": 56, "magnetic_order": "none"}, "notes_on_the_results": {"notes": ["The conductivity would be 6% higher without four-phonon scattering, and 1% lower in the relaxation-time approximation.", "Our own correction for the longest sound waves, which phono3py's mesh samples poorly, gives 14% of the conductivity.", "The grains' walls are taken to scatter every phonon. The conductivity in grains includes 0.18 W/(m K) of tunnelling, which was calculated again with the walls' scattering added to the modes' widths. The values by axis within one grain include tunnelling.", "Tunnelling isn't calculated again for the mean values without four-phonon scattering and with one isotope of each element, but is held at 0.17 W/(m K).", "By the fitted force constants, the lowest optical mode at Γ is 51 cm⁻¹, moving the atoms mostly along a, with 73% of its kinetic energy on Ba (56% on Ba1 and 18% on Ba2) and 17% on S; and the lowest mode of the waves that double the cell, at q = (0, 0, 1/2), is 32 cm⁻¹, moving the atoms mostly along a, with 54% of its kinetic energy on Ba (30% on Ba1 and 24% on Ba2), 25% on S and 15% on Y. Under 40 cm⁻¹ the fit can be off by tens of cm⁻¹, and can hide a weak instability. A mode can be low because its atoms are heavy, so these shares needn't show which atom is held most loosely.", "A separate calculation of its harmonic spectrum, by frozen waves, found no imaginary mode at its own wavevectors."]}, "run_times": {"this_property": ["Drawing of randomly displaced supercells: 1 s on 4 vCPUs (AMD EPYC).", "r²SCAN+rVV10 single point, 82 runs: from 7 s (90 atoms, 2 k-points) to 83 s (90 atoms, 12 k-points) on 16 vCPUs, summing to 26 min.", "r²SCAN DFPT permittivity and Born charges with their ground state (18 atoms, 40 k-points, further k-points of its own for the field's response): 17 s on 16 vCPUs (AMD EPYC).", "phono3py and FourPhonon, phonon Boltzmann transport with three-phonon scattering and randomly sampled four-phonon processes, after a fit of force constants to given forces (18 atoms, 390 three-phonon q-points): 7.1 min on 16 vCPUs (AMD EPYC).", "Together these used 8.8 vCPU-hours."]}}